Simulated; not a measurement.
{"formula": "W13Mo3", "space_group": "Amm2", "property": "orbital make-up of the electronic states", "method": {"name": "r²SCAN, with Löwdin's projections of the states", "program": "our DFT code", "known_error": "In our tests on 61 crystals, our DFT code and VASP agreed within 0.05 eV on a centre and 1 point on a share nine times in ten, but another choice of orbitals often changes a share by 10 to 60% of itself, and typically moves a centre by 0.1 eV, or by 0.3 for an early metal's d and 0.7 for a metal's p."}, "notes": ["Our DFT code projects the states on free atoms' orbitals, made orthogonal by Löwdin's method, and our own script averages over energy, so counts and shares are approximate.", "A shell's centre is the mean energy of the middle 80% of its filled states, over all its element's atoms, and its marks are the means around their 10% and 90% points. Its count includes its share of the bonds, so a formally empty shell has one too.", "Energies are from the Fermi level, and states are counted down to −17 eV. A shell may have gaps between its marks, so its centre is a mean and needn't be a level. Weight in a distant band can pull a mark far out, and the centre too.", "Densities of states are of both spins, and are converged to about 5%, except beside narrow peaks and in dips. Those at the Fermi level are averaged over about 0.1 eV, so beside a steep edge they take in its tail.", "The rest of the states lies in shells that aren't named, such as most elements' outer s, or in no orbital, as between the atoms. Most metals' empty p shells aren't projected on, so their neighbours' counts and shares take in part of that weight.", "These states are calculated without spin–orbit coupling, which would split W 5d."], "structure": {"cell": {"a": 6.332, "b": 8.953, "c": 8.953}, "sites": [["W", "2a", 0, 0, 0], ["W", "2a", 0, 0, 0.4991], ["W", "2b", 0.5, 0, 0.4993], ["W", "4c", 0.2501, 0, 0.7498], ["W", "4d", 0, 0.2497, 0.2496], ["W", "4e", 0.5, 0.2496, 0.2496], ["W", "8f", 0.2502, 0.2498, 0.9996], ["Mo", "2b", 0.5, 0, 0.9998], ["Mo", "4c", 0.2502, 0, 0.2495]], "relaxed_in": "r²SCAN", "starting_structure": "a calculated one from the Alexandria database"}, "values": {"filled_shells": {"W 5d": {"electrons_per_atom": 4.9, "centre_eV": -3.23, "lower_mark_eV": -5.4, "upper_mark_eV": -1.3}, "Mo 4d": {"electrons_per_atom": 5.2, "centre_eV": -3.14, "lower_mark_eV": -5.3, "upper_mark_eV": -1.3}}, "states_at_the_fermi_level_per_eV_per_atom": 0.38, "mean_states_per_eV_per_atom_in_ranges_from_the_fermi_level": {"−1.5 to 0 eV": 0.45, "−0.3 to 0 eV": 0.37, "0 to 0.3 eV": 0.49, "0 to 1.5 eV": 0.71}, "shares_at_the_fermi_level_percent": {"W 5d": 67, "Mo 4d": 19, "the rest": 14}, "states_at_the_fermi_level_per_eV_per_atom_of_its_element": {"W 5d": 0.32, "Mo 4d": 0.39}}, "ground_state": {"method": "r²SCAN", "program": "our DFT code", "energy_above_hull_meV_per_atom": 3, "magnetic_order": "none"}, "notes_on_the_results": {"notes": ["Within 1.5 eV of the Fermi level the density of states, per eV and atom and averaged over about 0.1 eV, is highest (1.01) at the upper end of that range. Within 1.5 eV of the Fermi level it is lowest (0.33) at −0.65 eV."]}, "run_times": {"this_property": ["Our DFT code, r²SCAN single point with density of states (16 atoms, 6×6×6 k-mesh, 11×11×11 k-mesh for the density of states): 68 s on 16 vCPUs (AMD EPYC)."]}}